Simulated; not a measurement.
{"formula": "RuRh3", "space_group": "Pm-3m", "property": "orbital make-up of the electronic states", "method": {"name": "r²SCAN, with Löwdin's projections of the states", "program": "our DFT code", "known_error": "In our tests on 61 crystals, our DFT code and VASP agreed within 0.05 eV on a centre and 1 point on a share nine times in ten, but another choice of orbitals often changes a share by 10 to 60% of itself, and typically moves a centre by 0.1 eV, or by 0.3 for an early metal's d and 0.7 for a metal's p."}, "notes": ["Our DFT code projects the states on free atoms' orbitals, made orthogonal by Löwdin's method, and our own script averages over energy, so counts and shares are approximate.", "A shell's centre is the mean energy of the middle 80% of its filled states, over all its element's atoms, and its marks are the means around their 10% and 90% points. Its count includes its share of the bonds, so a formally empty shell has one too.", "Energies are from the Fermi level, and states are counted down to −12 eV. A shell may have gaps between its marks, so its centre is a mean and needn't be a level. Weight in a distant band can pull a mark far out, and the centre too.", "Densities of states are of both spins, and are converged to about 5%, except beside narrow peaks and in dips. Those at the Fermi level are averaged over about 0.1 eV, so beside a steep edge they take in its tail.", "The rest of the states lies in shells that aren't named, such as most elements' outer s, or in no orbital, as between the atoms. Most metals' empty p shells aren't projected on, so their neighbours' counts and shares take in part of that weight."], "caution": "The crystal's structure or ground state is in some doubt; see the notes after the results.", "structure": {"cell": {"a": 3.794}, "sites": [["Ru", "1a", 0, 0, 0], ["Rh", "3c", 0, 0.5, 0.5]], "relaxed_in": "r²SCAN", "starting_structure": "a calculated one from the Materials Project"}, "values": {"filled_shells": {"Ru 4d": {"electrons_per_atom": 7.1, "centre_eV": -2.93, "lower_mark_eV": -5.6, "upper_mark_eV": -0.4}, "Rh 4d": {"electrons_per_atom": 8.1, "centre_eV": -3.3, "lower_mark_eV": -5.6, "upper_mark_eV": -0.9}}, "states_at_the_fermi_level_per_eV_per_atom": 1.14, "mean_states_per_eV_per_atom_in_ranges_from_the_fermi_level": {"−1.5 to 0 eV": 1.16, "−0.3 to 0 eV": 1.17, "0 to 0.3 eV": 1.23, "0 to 1.5 eV": 1.18}, "shares_at_the_fermi_level_percent": {"Rh 4d": 64, "Ru 4d": 32, "the rest": 5}, "states_at_the_fermi_level_per_eV_per_atom_of_its_element": {"Ru 4d": 1.44, "Rh 4d": 0.97}}, "ground_state": {"method": "r²SCAN", "program": "our DFT code", "energy_above_hull_meV_per_atom": 44, "magnetic_order": "none"}, "notes_on_the_results": {"notes": ["Within 1.5 eV of the Fermi level the density of states, per eV and atom and averaged over about 0.1 eV, is highest (1.59) at +0.55 eV. Within 1.5 eV of the Fermi level it is lowest (0.42) at the upper end of that range.", "The remaining notes are on the crystal's structure and ground state.", "Another structure of this formula, one built by analogy with a form of RuIr₃, in space group I4/mmm, lies 10 meV per atom below the crystal."]}, "run_times": {"this_property": ["Our DFT code, r²SCAN single point with density of states (4 atoms, 9×9×9 k-mesh, 17×17×17 k-mesh for the density of states): 10 s on 4 vCPUs (AMD EPYC)."]}}